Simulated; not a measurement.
{"formula": "BaSrO2", "space_group": "R-3m", "property": "infrared spectrum", "method": {"name": "r²SCAN, from the harmonic vibrations at Γ and the Born charges", "program": "dft", "known_error": "In our tests of r²SCAN on 200 measured infrared and Raman lines of 41 crystals, half of the frequencies were within 1.6% and nine in ten within 7%, soft ones worst, but no intensity was compared with a measurement."}, "notes": ["By symmetry, the optical modes are A1g + Eg, seen in Raman spectra alone; and 2A2u + 2Eu, seen in infrared spectra alone.", "Only a few kinds of bond are examined in naming a mode's motion, so it may also stretch others.", "The lines are at their harmonic, transverse frequencies. Stability away from Γ wasn't calculated. Intensities are areas, averaged over directions and for a mole of the formula as it's written. A relative one has the largest as 100, and is null where symmetry forbids the line. Brackets give the direction of the field that is absorbed. Only the main shares of the kinetic energy are given.", "The remaining notes are on the crystal's structure and ground state.", "The gap in r²SCAN is typically 20 to 30% too narrow, by our tests."], "caution": "The crystal's structure or ground state is in some doubt; see the notes after the results.", "values": {"infrared_active_lines": 4, "strongest_line_cm-1": 162, "its_intensity_km_per_mol": 1779, "total_intensity_km_per_mol": 2774, "highest_polar_longitudinal_frequency_cm-1": 439, "lines": [{"frequency_cm-1": 77, "symmetry": "Eu (⊥ c)", "relative_intensity": 3, "raman_active": false, "kinetic_energy": "Sr 50%, Ba 45%"}, {"frequency_cm-1": 157, "symmetry": "A2u (∥ c)", "relative_intensity": 46, "raman_active": false, "kinetic_energy": "O 80%, Ba 20%", "motion": "stretches Ba–O"}, {"frequency_cm-1": 162, "symmetry": "Eu (⊥ c)", "relative_intensity": 100, "raman_active": false, "kinetic_energy": "O 83%, Sr 16%", "motion": "stretches Sr–O and Ba–O"}, {"frequency_cm-1": 200, "symmetry": "A2u (∥ c)", "relative_intensity": 7, "raman_active": false, "kinetic_energy": "Sr 66%, Ba 27%"}, {"frequency_cm-1": 243, "symmetry": "Eg", "relative_intensity": null, "raman_active": true, "kinetic_energy": "O 100%", "motion": "stretches Sr–O and Ba–O"}, {"frequency_cm-1": 411, "symmetry": "A1g", "relative_intensity": null, "raman_active": true, "kinetic_energy": "O 100%", "motion": "stretches Ba–O and Sr–O"}]}, "structure": {"cell": {"a": 3.775, "c": 18.621}, "sites": [["Ba", "3a", 0, 0, 0], ["Sr", "3b", 0, 0, 0.5], ["O", "6c", 0, 0, 0.2448]], "relaxed_in": "r²SCAN", "starting_structure": "a calculated one from the Materials Project"}, "ground_state": {"method": "r²SCAN", "program": "dft", "energy_above_hull_meV_per_atom": 23, "magnetic_order": "none"}, "notes_on_the_results": {"notes": ["The Born charges, as means over directions and each element's atoms, are 2.69 for Ba, 2.45 for Sr and −2.57 for O.", "The remaining notes are on the crystal's structure and ground state.", "Learned potentials relaxed some other structures of this formula and put them higher, and DFT didn't calculate them, so one may still be lower."]}, "run_times": {"this_property": ["r²SCAN DFPT Γ-point phonons, permittivity and Born charges with their ground state (4 atoms, 108 k-points, further k-points of its own for the field's response): 30 s on 4 vCPUs (Intel Xeon Platinum 8259CL)."]}}